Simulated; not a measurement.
{"formula": "SiP", "space_group": "Cmc2_1", "property": "the gap, split-off energies, and Rashba and valley splittings of an insulator", "method": {"name": "a study of the band edges with spin–orbit coupling, starting from the crystal as relaxed in r²SCAN+rVV10", "program": "dft", "settings": {"functional": "r2SCAN"}, "run_in": "r²SCAN with spin–orbit coupling", "as_run": ["The DFT code calculated the crystal again in r²SCAN with spin–orbit coupling, self-consistently and with no atom moved."], "in_general": "The DFT code finds the band edges self-consistently with spin–orbit coupling, on the ground state's structure. A Rashba or other linear coefficient is half the slope at which the spins' branches part, from where time reversal joins them. In r²SCAN, split-off energies lie typically 5% under the measurements in Carrier and Wei (arXiv:cond-mat/0403409). One giant Rashba splitting matches Sakano's photoemission (arXiv:1205.3005). The gaps are too narrow. The DFT code gives the levels and spins. Our own scripts take their differences and slopes, and take the crystal field out of a split-off energy by Hopfield's model."}, "notes": ["The DFT code calculated the crystal again in r²SCAN with spin–orbit coupling, self-consistently and with no atom moved."], "structure": {"cell": {"a": 3.518, "b": 20.508, "c": 13.827}, "sites": [["Si", "4a", 0, 0.0599, 0], ["Si", "4a", 0, 0.1707, 0.0416], ["Si", "4a", 0, 0.2021, 0.6129], ["Si", "4a", 0, 0.205, 0.4438], ["Si", "4a", 0, 0.4326, 0.9288], ["Si", "4a", 0, 0.4356, 0.0981], ["P", "4a", 0, 0.0004, 0.6401], ["P", "4a", 0, 0.1138, 0.3521], ["P", "4a", 0, 0.2311, 0.9018], ["P", "4a", 0, 0.3106, 0.6423], ["P", "4a", 0, 0.3444, 0.1897], ["P", "4a", 0, 0.4589, 0.3993]], "relaxed_in": "r²SCAN+rVV10", "starting_structure": "a measured one from the Crystallography Open Database"}, "values": {"band_gap_with_spin–orbit_coupling_in_r²SCAN_in_eV": 1.44, "split-off_energy_of_the_valence_edge_in_r²SCAN_in_eV": null, "spin_splitting_at_the_valence_edge_in_r²SCAN_in_meV": 1, "linear_coefficient_of_the_valence_edge's_spin_splitting_in_r²SCAN_in_eV_Å": null, "share_of_Rashba's_pattern_in_the_valence_edge's_spins_in_r²SCAN_in_%": null, "share_of_the_valence_edge's_spins_on_one_axis_in_r²SCAN_in_%": null, "overall_share_of_the_valence_edge's_spins_on_one_axis_in_r²SCAN_in_%": null, "split-off_energy_of_the_conduction_edge_in_r²SCAN_in_eV": null, "spin_splitting_at_the_conduction_edge_in_r²SCAN_in_meV": 1, "linear_coefficient_of_the_conduction_edge's_spin_splitting_in_r²SCAN_in_eV_Å": null, "share_of_Rashba's_pattern_in_the_conduction_edge's_spins_in_r²SCAN_in_%": null, "share_of_the_conduction_edge's_spins_on_one_axis_in_r²SCAN_in_%": null, "overall_share_of_the_conduction_edge's_spins_on_one_axis_in_r²SCAN_in_%": null, "valley_splitting_of_the_valence_edge_in_r²SCAN_in_meV": 0}, "notes_on_the_results": {"notes": ["Band gap with the coupling: 1.44 eV, indirect, from a point near k = (0.07, 0.01, 0) to a point near k = (0.36, 0.92, 0), against 1.44 eV without it. Here k is in the reciprocal axes of the conventional cell.", "Without the coupling, neither edge is a threefold level that lies clear of the other bands, so no split-off energy is given.", "Spins at the valence edge: the band's two branches lie within 1 meV of each other. The edge lies 0.121 Å⁻¹ from Γ, where time reversal makes them meet, and 23 meV higher than the band there. That is more than the splitting, so the edge has been moved by something else, and no linear coefficient describes it.", "Spins at the conduction edge: the band's two branches lie within 1 meV of each other. The edge is a valley away from the k-points at which time reversal makes them meet, so it has no linear coefficient."]}, "run_times": {"this_calculation": ["r²SCAN single point (24 atoms, 20 k-points): 7 s on 4 vCPUs (AMD EPYC).", "r²SCAN single point (24 atoms, 135 k-points): 26 s on 16 vCPUs (Intel Xeon).", "r²SCAN single point with band energies, 3 runs (24 atoms, 20 k-points): from 7 s (bands at 15 k-points) to 47 s (bands at 67 k-points) on 16 vCPUs, summing to 95 s.", "r²SCAN+SOC single point with band energies (24 atoms, 20 k-points, with a search for the band edges over many further k-points): 26 min on 16 vCPUs (Intel Xeon).", "Together these used 7.4 vCPU-hours."]}}